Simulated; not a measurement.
{"material": "amorphous SiO₂/largely crystalline HfO₂ with an oxide layer of Ti, at 3.6×10¹⁴ cations/cm²", "family": "thinner and thicker dipole layers between amorphous silica and largely crystalline hafnia", "design": {"dopant": "Ti", "codopant": null, "share": 50, "cations": 4}, "added_cations_1e14_per_cm2": {"Ti": 3.63}, "method": "Learned potentials made this structure. NEP89 quenched the two films, and PET-MAD relaxed them, and then, with every mass set to 25 u, melted the middle of the stack at 5000 K, held it at 3200 K for 4.5 ps, cooled it to 1400 K in 9 ps and then to 100 K, and relaxed it. r²SCAN at 500 eV (PAW, Γ point, dipole correction) then relaxed it for up to 12 steps, towards 0.12 eV/Å. Atoms tagged 0 stayed where the potentials put them, and those tagged 2 moved as one body. The undoped stacks' and crystalline oxides' values were calculated beforehand in the DFT code, with the same PAW files. A threshold shift is the vacuum step of a blank, which is the same stack with a layer of HfO₂, less this stack's. The blank's layer has as many cations as this one. What HSE06 adds to the blank is taken from a blank with eight. No cell was tested for whether bonds still join the silica to the hafnia.", "check_against_measurements": "At this dose the method failed its check. With La, Al and Y, mean shifts from the blank were 0.165 V off, where predicting no shift gives 0.166, though the three came out in the measured order. From the stack with no layer, which wasn't the check's zero, they were 0.05 V off. The measured values were interpolated or scaled from other doses, and the other elements and quantities are unchecked at this one. Measured with Ti alone, in other stacks: about +0.25 V for 1 nm of its oxide (Maeng et al., Applied Physics Letters 96, 082905, 2010).", "limits": "There is no silicon channel, gate metal or fixed charge, and the layer was put at the interface by hand. The potentials have no explicit long-range electrostatics. PET-MAD's energies favour large dipoles more than r²SCAN's do, so it probably exaggerates differences between layers. The slab's free faces can set its gap. The melt's height is fixed by an assumed volume for each oxide, which the added thickness mostly repeats.", "note": "This is one small glass. Its step scatters from glass to glass by 0.6 to 1.2 V, depending on the layer, so only the mean of many is a prediction. A state's shares are as the DFT code divides it among the atoms, and another division would give other shares.", "zero_of_the_shifts": "The blank only adds HfO₂ to HfO₂, which should shift nothing, yet its vacuum step lies 0.21 ± 0.05 V from that of the stack with no layer, for an unknown cause. So the zero of these shifts is unsure by about that much, and those from the blank were mostly more negative than the measured ones. This layer's mean shift is negative from the blank and positive from the stack with no layer, so the calculation doesn't show which way it moves a threshold.", "threshold_shift_of_all_cells_V": {"mean": -0.083, "standard_error": 0.065, "cells": 126, "mean_from_the_stack_with_no_layer": 0.122}, "r2SCAN": {"vacuum_step_hafnia_less_silica_eV": -0.974, "slab_gap_eV": 3.369, "highest_filled_state_shares": {"Si": 0.01, "O": 0.96, "Hf": 0.03, "Ti": 0.0}, "lowest_empty_state_shares": {"Si": 0.01, "O": 0.21, "Hf": 0.02, "Ti": 0.76}, "threshold_shift_V": -0.372, "largest_force_left_eV_per_angstrom": 0.078, "dopants": {"Ti": {"effective_coordination_number": 3.98, "oxygen_bond_angstrom": 1.826, "share_of_its_oxygens_on_Si": 0.38, "share_of_its_oxygens_on_Hf": 0.62}}, "Si_O_Si_bridges": 44, "oxygens_on_one_Si": 9, "O_O_bonds": 0}, "structure_from_the_learned_potentials": {"cell_angstrom": [10.5, 10.5, 28.0], "elements": "Si O Si O O Si Si O Si O O O O Si O Si O O O O Si O Si O O Si Si Si O O O O Si O O Si O O O Si O O O Si O Si O O O O O O O Si Si O O O O O O O Si Si Si O Si O O Si O O Hf Hf Hf Hf Hf O O O Hf Hf O Hf Hf O O O O O O Hf O O O O O O Hf Hf O Hf O O O O O O Hf O O O Hf O Hf O Hf Hf O O O O O Hf O Hf O O O O O Hf Hf O Hf Hf O O O O O O O O Ti O O O O O O O Ti Ti Ti O", "tags": "111100101001000000000101111000010101001010100010101100110001111111110011222122222111221121121212111112121112121222121121221212121221122121112122111111111111", "positions_angstrom": [[7.128, 4.769, 9.216], [5.606, 1.819, 11.917], [2.689, 1.736, 13.886], [9.571, 0.884, 12.612], [0.617, 8.298, 5.854], [5.634, 7.336, 8.535], [5.941, 3.65, 11.816], [6.863, 6.361, 8.985], [9.912, 1.253, 11.09], [8.092, 10.269, 7.931], [0.619, 5.64, 5.99], [4.799, 7.896, 9.804], [3.835, 1.949, 5.364], [0.667, 4.243, 6.82], [4.625, 6.351, 7.709], [8.202, 0.136, 6.336], [4.425, 3.103, 7.606], [7.179, 9.641, 5.524], [0.771, 4.534, 8.419], [8.822, 2.155, 8.565], [4.677, 1.736, 8.444], [5.998, 4.104, 10.191], [8.435, 2.931, 7.198], [2.45, 9.291, 9.723], [6.587, 4.735, 12.951], [1.912, 6.731, 11.884], [4.2, 1.126, 11.388], [1.352, 7.004, 6.45], [7.817, 1.752, 6.213], [5.42, 7.312, 5.363], [9.778, 3.491, 6.498], [10.238, 8.892, 10.172], [3.579, 0.453, 6.007], [10.121, 2.855, 11.01], [2.006, 3.444, 6.388], [3.714, 8.795, 10.568], [9.753, 10.49, 5.856], [1.272, 7.04, 8.084], [5.396, 7.613, 13.109], [5.799, 8.831, 5.929], [4.553, 10.01, 11.24], [2.869, 7.014, 5.902], [2.92, 1.053, 12.388], [7.788, 0.97, 8.979], [6.238, 1.427, 8.768], [0.658, 9.84, 6.352], [8.477, 4.589, 10.054], [2.009, 0.063, 5.797], [10.039, 6.38, 9.846], [0.725, 9.852, 7.961], [8.374, 0.67, 10.475], [7.381, 9.545, 13.104], [3.978, 0.544, 7.585], [3.627, 3.347, 6.21], [9.789, 7.54, 10.932], [0.673, 0.69, 10.27], [5.976, 8.555, 7.522], [4.214, 4.76, 5.611], [7.401, 4.099, 7.721], [2.375, 5.802, 13.057], [0.422, 7.332, 12.098], [3.92, 1.72, 9.897], [7.989, 5.09, 13.753], [0.932, 5.939, 9.208], [8.918, 3.846, 11.398], [4.371, 4.017, 12.15], [0.914, 9.772, 9.534], [8.259, 7.559, 11.377], [4.566, 9.791, 5.446], [4.319, 6.324, 6.106], [2.253, 0.796, 15.106], [2.034, 6.048, 10.397], [6.819, 4.417, 21.106], [9.406, 2.664, 22.204], [4.156, 9.666, 22.197], [2.413, 7.946, 16.782], [9.408, 9.663, 22.202], [8.259, 0.917, 22.63], [5.41, 6.164, 20.621], [2.688, 6.166, 20.816], [1.572, 4.417, 21.108], [5.444, 6.058, 18.422], [3.962, 0.907, 18.942], [0.127, 2.874, 18.464], [9.405, 6.162, 22.203], [5.45, 4.419, 22.58], [9.358, 7.763, 18.47], [9.415, 4.667, 18.116], [0.199, 7.919, 22.57], [8.86, 10.209, 17.612], [4.088, 4.279, 18.428], [1.572, 7.917, 21.1], [1.34, 4.503, 19.005], [8.258, 4.417, 22.632], [3.645, 9.489, 17.317], [0.199, 4.412, 22.578], [4.78, 10.187, 14.249], [1.011, 0.933, 18.825], [2.437, 0.81, 17.174], [2.635, 4.667, 17.095], [4.173, 2.408, 14.179], [6.821, 7.912, 21.102], [1.437, 7.907, 18.95], [2.685, 2.669, 20.82], [6.67, 0.934, 18.993], [1.217, 6.195, 16.84], [6.45, 2.594, 16.889], [0.161, 2.659, 20.622], [5.108, 2.577, 18.5], [7.94, 6.162, 20.81], [6.072, 7.967, 18.903], [5.406, 2.675, 20.621], [6.822, 0.916, 21.102], [2.685, 9.667, 20.809], [10.444, 9.426, 18.51], [5.448, 0.918, 22.569], [7.577, 0.956, 12.768], [5.237, 9.794, 18.476], [8.259, 7.909, 22.63], [7.979, 6.692, 14.046], [7.934, 2.668, 20.815], [3.009, 7.92, 22.627], [8.948, 2.331, 17.487], [4.156, 2.668, 22.206], [1.123, 9.566, 16.904], [1.57, 0.916, 21.102], [1.551, 2.827, 17.069], [3.009, 0.915, 22.628], [3.024, 8.036, 14.898], [0.158, 9.668, 20.616], [5.45, 7.917, 22.573], [5.37, 1.295, 15.342], [7.741, 4.215, 17.033], [3.008, 4.42, 22.637], [4.157, 6.167, 22.206], [0.062, 6.258, 18.531], [5.408, 9.662, 20.614], [4.055, 1.988, 16.776], [7.629, 2.902, 11.808], [6.605, 4.284, 18.988], [0.164, 6.162, 20.623], [6.613, 5.817, 16.907], [0.199, 0.912, 22.576], [7.932, 9.664, 20.82], [7.678, 0.947, 17.391], [3.503, 4.744, 15.372], [3.008, 8.044, 11.877], [1.86, 3.107, 13.636], [3.703, 6.597, 17.558], [9.202, 4.8, 12.658], [7.184, 1.519, 14.559], [6.175, 10.421, 16.748], [7.205, 7.815, 12.877], [4.065, 8.693, 13.626], [3.271, 4.296, 13.617], [8.235, 4.301, 15.118]]}, "structure_after_r2SCAN": {"cell_angstrom": [10.5, 10.5, 28.0], "elements": "Si O Si O O Si Si O Si O O O O Si O Si O O O O Si O Si O O Si Si Si O O O O Si O O Si O O O Si O O O Si O Si O O O O O O O Si Si O O O O O O O Si Si Si O Si O O Si O O Hf Hf Hf Hf Hf O O O Hf Hf O Hf Hf O O O O O O Hf O O O O O O Hf Hf O Hf O O O O O O Hf O O O Hf O Hf O Hf Hf O O O O O Hf O Hf O O O O O Hf Hf O Hf Hf O O O O O O O O Ti O O O O O O O Ti Ti Ti O", "tags": "111100101001000000000101111000010101001010100010101100110001111111110011222122222111221121121212111112121112121222121121221212121221122121112122111111111111", "positions_angstrom": [[7.13, 4.77, 9.217], [5.632, 1.801, 11.907], [2.712, 1.713, 13.872], [9.591, 0.884, 12.604], [0.617, 8.298, 5.854], [5.634, 7.336, 8.535], [5.975, 3.642, 11.817], [6.863, 6.361, 8.985], [9.92, 1.255, 11.08], [8.092, 10.269, 7.931], [0.619, 5.64, 5.99], [4.799, 7.887, 9.802], [3.835, 1.949, 5.364], [0.667, 4.243, 6.82], [4.625, 6.351, 7.709], [8.202, 0.136, 6.336], [4.425, 3.103, 7.606], [7.179, 9.641, 5.524], [0.771, 4.534, 8.419], [8.822, 2.155, 8.565], [4.677, 1.736, 8.444], [6.01, 4.095, 10.19], [8.435, 2.931, 7.198], [2.452, 9.279, 9.732], [6.624, 4.726, 12.961], [1.946, 6.728, 11.884], [4.226, 1.117, 11.377], [1.352, 7.004, 6.45], [7.817, 1.752, 6.213], [5.42, 7.312, 5.363], [9.778, 3.491, 6.498], [10.248, 8.886, 10.171], [3.579, 0.453, 6.007], [10.127, 2.855, 10.993], [2.006, 3.444, 6.388], [3.724, 8.792, 10.567], [9.753, 10.49, 5.856], [1.272, 7.04, 8.084], [5.444, 7.607, 13.1], [5.799, 8.831, 5.929], [4.587, 10.006, 11.205], [2.869, 7.014, 5.902], [2.952, 1.021, 12.379], [7.788, 0.97, 8.979], [6.238, 1.427, 8.768], [0.658, 9.84, 6.352], [8.479, 4.596, 10.055], [2.009, 0.063, 5.797], [10.062, 6.366, 9.868], [0.725, 9.852, 7.961], [8.38, 0.664, 10.471], [7.475, 9.526, 13.18], [3.978, 0.544, 7.585], [3.627, 3.347, 6.21], [9.818, 7.536, 10.944], [0.68, 0.691, 10.259], [5.976, 8.555, 7.522], [4.214, 4.76, 5.611], [7.401, 4.099, 7.721], [2.392, 5.796, 13.059], [0.462, 7.344, 12.099], [3.925, 1.721, 9.897], [8.028, 5.073, 13.761], [0.948, 5.935, 9.21], [8.929, 3.845, 11.39], [4.405, 4.01, 12.158], [0.918, 9.769, 9.532], [8.29, 7.552, 11.398], [4.566, 9.791, 5.446], [4.319, 6.324, 6.106], [2.299, 0.784, 15.105], [2.061, 6.045, 10.396], [6.817, 4.421, 21.101], [9.404, 2.668, 22.2], [4.154, 9.67, 22.192], [2.438, 7.947, 16.778], [9.407, 9.668, 22.197], [8.258, 0.921, 22.625], [5.408, 6.169, 20.617], [2.686, 6.17, 20.812], [1.57, 4.421, 21.104], [5.466, 6.061, 18.406], [3.976, 0.913, 18.926], [0.15, 2.879, 18.461], [9.404, 6.167, 22.199], [5.448, 4.424, 22.576], [9.385, 7.768, 18.46], [9.445, 4.673, 18.096], [0.198, 7.923, 22.566], [8.887, 10.223, 17.624], [4.113, 4.282, 18.414], [1.571, 7.921, 21.096], [1.361, 4.51, 18.996], [8.256, 4.421, 22.628], [3.669, 9.475, 17.322], [0.197, 4.416, 22.574], [4.836, 10.182, 14.225], [1.034, 0.936, 18.829], [2.463, 0.807, 17.186], [2.652, 4.671, 17.095], [4.191, 2.388, 14.16], [6.82, 7.916, 21.098], [1.459, 7.909, 18.941], [2.684, 2.673, 20.816], [6.685, 0.937, 18.985], [1.246, 6.196, 16.829], [6.472, 2.594, 16.873], [0.159, 2.663, 20.618], [5.132, 2.582, 18.494], [7.938, 6.167, 20.806], [6.086, 7.967, 18.894], [5.405, 2.679, 20.616], [6.821, 0.921, 21.098], [2.683, 9.672, 20.804], [10.468, 9.426, 18.508], [5.447, 0.922, 22.565], [7.599, 0.933, 12.772], [5.262, 9.794, 18.467], [8.258, 7.914, 22.625], [8.037, 6.675, 14.075], [7.933, 2.672, 20.811], [3.007, 7.924, 22.623], [8.954, 2.339, 17.519], [4.154, 2.672, 22.202], [1.151, 9.572, 16.905], [1.568, 0.92, 21.098], [1.566, 2.823, 17.068], [3.007, 0.919, 22.624], [3.076, 8.023, 14.896], [0.156, 9.672, 20.612], [5.448, 7.921, 22.569], [5.397, 1.296, 15.344], [7.762, 4.214, 17.031], [3.007, 4.424, 22.633], [4.156, 6.171, 22.202], [0.084, 6.263, 18.524], [5.406, 9.666, 20.609], [4.086, 1.989, 16.764], [7.648, 2.895, 11.804], [6.627, 4.282, 18.973], [0.163, 6.166, 20.619], [6.627, 5.811, 16.888], [0.198, 0.916, 22.572], [7.93, 9.668, 20.816], [7.703, 0.948, 17.385], [3.513, 4.712, 15.362], [3.047, 8.032, 11.88], [1.877, 3.079, 13.602], [3.731, 6.594, 17.534], [9.229, 4.793, 12.653], [7.197, 1.546, 14.535], [6.195, 10.423, 16.741], [7.26, 7.805, 12.916], [4.113, 8.683, 13.63], [3.284, 4.278, 13.61], [8.276, 4.273, 15.119]]}, "run_times": ["melt and quench of 2 cells with the learned potential PET-MAD, 64 runs (156 atoms): 2,020 to 5,730 s each on 4 vCPUs (AMD EPYC, Intel Xeon).", "r²SCAN relaxation, 128 runs (156 atoms): 102 to 724 s each on 16 vCPUs (AMD EPYC, Intel Xeon).", "HSE06 single point, 4 runs (156 atoms): 364 to 575 s each on 16 vCPUs (AMD EPYC)."]}